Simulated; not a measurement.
{"formula": "AuTe2I", "space_group": "Pmma", "property": "Seebeck coefficient against doping and temperature", "of": {"carriers": "electrons"}, "method": {"name": "Boltzmann equation at a constant relaxation time, on r²SCAN's bands with spin–orbit coupling and without rVV10", "program": "The DFT code and BoltzTraP2 26.3.1", "known_error": "In our tests on six undoped semimetals at 300 K, it had the wrong sign in four, and missed the measured coefficients by 9 to 177 μV/K. In later tests with the DFT code on ScAs and WSi₂, whose bands overlap by over 1 eV, it had the right signs, and missed their small coefficients by up to 7 μV/K. Our only test on a doped crystal whose bands overlap by over 0.1 eV in r²SCAN was Cu₃SbSe₄, which is really a semiconductor, and there it missed measured coefficients by up to 340 μV/K. Our checks add no k-points between the lines that a note describes, so a value can occasionally be off by several times what they show, above all where many bands cross near an edge, as in a supercell."}, "notes": ["Each mass is that of one parabolic band with as many electrons and the same conductivity or Seebeck coefficient. Those are of the electrons alone, and count the undoped crystal's own among them.", "The values without an axis are for grains of all orientations side by side.", "While one sign of carrier conducts, the coefficient depends on how the relaxation time changes with energy, and not on its length. The second set of values has scattering in proportion to the density of states, which in doped crystals missed measurements by more, nearly always falling short, and sometimes had the wrong sign. Among undoped semimetals it had the measured sign in CoSi, NbP, NbAs, TaAs and ScAs, but on r²SCAN's bands not in Fe₂VAl.", "Doping only moves the Fermi level in the static crystal's bands, which is crude at 10²¹ per cm³. Phonon drag and polarons are left out, and whether the crystal can be so doped or so heated isn't calculated."], "caution": "Some of these results are doubtful; see the notes after them.", "structure": {"cell": {"a": 12.763, "b": 4.075, "c": 4.764}, "sites": [["Au", "2a", 0, 0, 0], ["Te", "4j", 0.0811, 0.5, 0.3036], ["I", "2e", 0.25, 0, 0.7709]], "relaxed_in": "r²SCAN+rVV10", "starting_structure": "a measured one from the Crystallography Open Database"}, "values": {"net_doping_per_cm3": [1e+18, 1e+19, 1e+20, 1e+21], "seebeck_coefficient_microvolt_per_K": {"300 K": [1, 0, -6, -21], "600 K": [5, 5, -4, -48], "900 K": [10, 9, -1, -62]}, "seebeck_coefficient_with_scattering_by_density_of_states_microvolt_per_K": {"300 K": [41, 41, 39, 0], "600 K": [50, 50, 51, 11], "900 K": [46, 46, 49, 29]}, "seebeck_coefficient_by_axis_microvolt_per_K": {"a": {"300 K": [-45, -44, -37, -6], "600 K": [-66, -65, -60, -27], "900 K": [-50, -51, -56, -50]}, "b": {"300 K": [26, 26, 27, -11], "600 K": [46, 46, 45, -28], "900 K": [56, 56, 53, -27]}, "c": {"300 K": [-52, -53, -61, -29], "600 K": [-76, -77, -86, -64], "900 K": [-83, -84, -94, -91]}}, "conductivity_over_relaxation_time_1e18_per_ohm_m_s": {"300 K": [23, 23, 24, 34], "600 K": [26, 26, 26, 35], "900 K": [29, 29, 29, 37]}, "conductivity_over_relaxation_time_by_axis_1e18_per_ohm_m_s": {"a": {"300 K": [7.3, 7.4, 8.5, 12], "600 K": [6.8, 6.9, 7.8, 12], "900 K": [7.1, 7.1, 7.7, 12]}, "b": {"300 K": [47, 46, 42, 28], "600 K": [51, 50, 47, 35], "900 K": [57, 56, 53, 43]}, "c": {"300 K": [16, 17, 20, 61], "600 K": [20, 20, 23, 58], "900 K": [24, 24, 26, 57]}}, "undoped_seebeck_coefficient_microvolt_per_K": {"300 K": 1, "600 K": 6, "900 K": 10}, "undoped_seebeck_coefficient_with_scattering_by_density_of_states_microvolt_per_K": {"300 K": 41, "600 K": 49, "900 K": 46}, "undoped_seebeck_coefficient_by_axis_microvolt_per_K": {"a": {"300 K": -45, "600 K": -66, "900 K": -50}, "b": {"300 K": 26, "600 K": 46, "900 K": 56}, "c": {"300 K": -52, "600 K": -75, "900 K": -83}}, "undoped_conductivity_over_relaxation_time_1e18_per_ohm_m_s": {"300 K": 23, "600 K": 26, "900 K": 29}, "undoped_conductivity_over_relaxation_time_by_axis_1e18_per_ohm_m_s": {"a": {"300 K": 7.3, "600 K": 6.8, "900 K": 7.1}, "b": {"300 K": 47, "600 K": 51, "900 K": 57}, "c": {"300 K": 16, "600 K": 20, "900 K": 24}}, "undoped_carriers_of_each_sign_per_cm3": {"300 K": 1.2e+20, "600 K": 1.6e+20, "900 K": 2.3e+20}, "fermi_level_above_the_conduction_band_bottom_eV": {"300 K": [0.15, 0.15, 0.18, 0.34], "600 K": [0.13, 0.14, 0.16, 0.33], "900 K": [0.12, 0.12, 0.14, 0.31]}, "conductivity_mass_in_electron_masses": {"300 K": [0.44, 0.44, 0.5, 0.88], "600 K": [0.56, 0.56, 0.6, 0.89], "900 K": [0.69, 0.69, 0.72, 0.93]}, "seebeck_mass_in_electron_masses": {"300 K": [0.79, 0.8, 0.9, 1.0], "600 K": [0.91, 0.91, 0.96, 1.2], "900 K": [1.1, 1.1, 1.1, 1.3]}, "highest_power_factor_over_relaxation_time_1e10_W_per_m_K2_s": {"300 K": 1.5, "600 K": 8.0, "900 K": 14}, "doping_at_that_power_factor_per_cm3": {"300 K": 1e+21, "600 K": 1e+21, "900 K": 1e+21}, "seebeck_coefficient_at_that_power_factor_microvolt_per_K": {"300 K": -21, "600 K": -48, "900 K": -62}, "overlap_of_these_bands_eV": 0.36}, "ground_state": {"method": "r²SCAN+rVV10", "program": "dft", "energy_above_hull_meV_per_atom": 0, "magnetic_order": "none"}, "notes_on_the_results": {"notes": ["The undoped crystal's own electrons and holes change the coefficient by 10 μV/K or more up to 10²⁰ per cm³ at 300 K, up to 10²¹ at 600 K and up to 10²¹ at 900 K, and the second set's often at heavier doping and lower temperature too. Those values, of which some even have their sign reversed, hang on the overlap, and on giving electrons and holes the same relaxation time. r²SCAN can close a real gap. HSE06 gives these bands no gap.", "The bands have an overlap of 0.36 eV, against an overlap of 0.30 eV without spin–orbit coupling. A narrow gap or an overlap can change much with the method, and these results with it.", "The sums count the calculated bands' states within 1.2 eV of the band edges, with BoltzTraP2's limit on the Fermi function's argument (fd._FD_XMAX) set to 60. For the second set, our script finds the mean squared velocity at each energy in bins of 0.005 meV, on up to eight randomly shifted k-meshes.", "BoltzTraP2 interpolated the bands from 1,834 k-points that symmetry leaves distinct, and misses further points near the edges by about 2 meV. The crystal's lattice planes lie up to 12.8 Å apart, so each k-point near a band edge was put on a line of 16 across the zone, at right angles to those planes. As a check, the sums were repeated with lines of half as many, and with a Fourier series that is smoother from one line to the next, and on a coarser mesh of the interpolated bands, each time with other random shifts. That changes the given tables of Seebeck coefficients and conductivities by 1% or less, with a coefficient's size taken as at least 86 μV/K and at most 500.", "If the real crystal has a gap, even HSE06 may leave it too narrow or closed, since the structure was relaxed without one, which can move the bonds that set it.", "The undoped values hang on the overlap, and the coefficient above all on the assumption that electrons and holes have the same relaxation time.", "The highest power factor is sought among the dopings of 10¹⁷ to 10²¹ per cm³ that give the coefficient the carriers' own sign, and leave the Fermi level within 0.5 eV of the overlap. At 300, 600 and 900 K it is still rising at one of those limits. At 300, 600 and 900 K its coefficient is under 100 μV/K in size, so the carriers' own conduction of heat would leave a poor thermoelectric.", "The remaining notes are on the crystal's structure and ground state.", "Spin–orbit coupling takes the ground state's density of states at the Fermi level from 0.08 to 0.11 per eV per atom."]}, "run_times": {"this_property": ["r²SCAN single point, 2 runs (8 atoms): 9 s (40 k-points) and 35 s (378 k-points) on 4 vCPUs (Intel Xeon).", "r²SCAN single point with band energies, 2 runs (8 atoms, 168 k-points): 13 s (bands at 516 k-points) and 22 s (bands at 183 k-points) on 16 vCPUs.", "r²SCAN single point with band energies (8 atoms, 168 k-points, bands at 11 k-points): 15 s on 4 vCPUs (Intel Xeon).", "r²SCAN+SOC single point with band energies, 4 runs (8 atoms, 200 k-points): from 21 s (bands at 44 k-points) to 61 s (bands at 253 k-points) on 16 vCPUs, summing to 2.6 min.", "r²SCAN+SOC single point with band energies, 5 runs (8 atoms, 200 k-points): from 53 s to 3.2 min (both of those: bands at 229 k-points) on 16 vCPUs (Intel Xeon), summing to 9.9 min.", "BoltzTraP2, band interpolation and Boltzmann transport, 4 runs (8 atoms, 10 bands): from 37 s (1,207 irreducible k-points) to 65 s (1,834 irreducible k-points) on 4 vCPUs (Intel Xeon), summing to 3.1 min.", "Together these used 3.8 vCPU-hours."]}}